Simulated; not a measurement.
{"series": "Ions by the loss of Me from SnMe(OMe)ₙ, in the gas", "what_changes": "the number of OMe ligands, n", "about": "These values are gathered from the members' own records, and the series may have further members that aren't given here. A pair of members is compared in the methods that have both. The methods disagree on it if two put it in opposite orders, each by more than any stated margin, and it's otherwise too close to tell if one is within that margin. Signs are counted likewise. A percentage is null where the mean size is within the margin. Agreement between methods doesn't show that they're right.", "quantities": [{"quantity": "the threshold at 0 K of dissociative attachment, with the electron on what is lost, in eV", "methods_and_checks": ["A threshold is the least energy that an electron has to bring for the parts at rest, with no barrier or resonance calculated, and a negative one means that the step gives out energy. Single points in PySCF, in a triple-zeta basis with diffuse functions (quadruple zeta for CCSD(T)), on ωB97X-D3(BJ) structures, with a shared spin–orbit shift and, unless the value is vertical, zero-point energy. A member may never have been made. Each ion has the lowest form that any start reached. Other isomers weren't searched for, and may lie lower. Thresholds of attachment aren't checked against measurements."], "members": [{"member": "e⁻ + SnMe → Sn + CH3⁻", "note": "One determinant may give only part of the spin–orbit lowering of the free Sn, so thresholds that produce it may be too high.", "ωB97M-V": 2.21, "PBE0-D3(BJ)": 2.3, "r²SCAN-D4": 2.24, "B2GP-PLYP-D3(BJ)": 2.26, "CCSD(T)": 2.16}, {"member": "e⁻ + SnMe(OMe) → Sn(OMe) + CH3⁻", "ωB97M-V": 2.44, "PBE0-D3(BJ)": 2.49, "r²SCAN-D4": 2.42, "B2GP-PLYP-D3(BJ)": 2.48, "CCSD(T)": 2.44}, {"member": "e⁻ + SnMe(OMe)2 → Sn(OMe)2 + CH3⁻", "ωB97M-V": 0.73, "PBE0-D3(BJ)": 0.89, "r²SCAN-D4": 0.87, "B2GP-PLYP-D3(BJ)": 0.7, "CCSD(T)": 0.68}, {"member": "e⁻ + SnMe(OMe)3 → Sn(OMe)3 + CH3⁻", "ωB97M-V": 2.84, "PBE0-D3(BJ)": 2.82, "r²SCAN-D4": 2.61, "B2GP-PLYP-D3(BJ)": 2.86}], "agreement": {"margin": 0.05, "all methods": {"on_each_member's_sign": {"agree": 4, "disagree": 0}, "on_each_pair's_order": {"agree": 6, "disagree": 0}}, "PBE0-D3(BJ) against ωB97M-V": {"on_each_member's_sign": {"agree": 4, "disagree": 0}, "on_each_pair's_order": {"agree": 6, "disagree": 0}, "mean_difference": 0.07, "mean_absolute_difference_as_percent_of_the_mean_size": 3.9, "mean_absolute_difference_in_changes_between_members_as_percent_of_their_mean_size": 8.8}, "r²SCAN-D4 against ωB97M-V": {"on_each_member's_sign": {"agree": 4, "disagree": 0}, "on_each_pair's_order": {"agree": 6, "disagree": 0}, "mean_difference": -0.02, "mean_absolute_difference_as_percent_of_the_mean_size": 5.1, "mean_absolute_difference_in_changes_between_members_as_percent_of_their_mean_size": 17.7}, "B2GP-PLYP-D3(BJ) against ωB97M-V": {"on_each_member's_sign": {"agree": 4, "disagree": 0}, "on_each_pair's_order": {"agree": 6, "disagree": 0}, "mean_difference": 0.02, "mean_absolute_difference_as_percent_of_the_mean_size": 1.7, "mean_absolute_difference_in_changes_between_members_as_percent_of_their_mean_size": 4.0}, "CCSD(T) against ωB97M-V": {"on_each_member's_sign": {"agree": 3, "disagree": 0}, "on_each_pair's_order": {"agree": 3, "disagree": 0}, "mean_difference": -0.0333, "mean_absolute_difference_as_percent_of_the_mean_size": 1.9, "mean_absolute_difference_in_changes_between_members_as_percent_of_their_mean_size": 2.9}}}, {"quantity": "the threshold at 0 K of dissociative ionisation, in eV", "methods_and_checks": ["A threshold is the least energy that an electron has to bring for the parts at rest, with no barrier or resonance calculated, and a negative one means that the step gives out energy. Single points in PySCF, in a triple-zeta basis with diffuse functions (quadruple zeta for CCSD(T)), on ωB97X-D3(BJ) structures, with a shared spin–orbit shift and, unless the value is vertical, zero-point energy. A member may never have been made. Each ion has the lowest form that any start reached. Other isomers weren't searched for, and may lie lower. The check that follows covers only the members that are marked as within it. On 16 measured thresholds of dissociative ionisation (of halomethanes, three hydrides and three carbonyls), ωB97M-V is off by a mean of 0.25 eV (2.1%), which passes the limit of 3% that was set beforehand, as do its trends."], "members": [{"member": "e⁻ + SnMe → Sn⁺ + CH3 + 2 e⁻", "ωB97M-V": 9.3, "PBE0-D3(BJ)": 9.38, "r²SCAN-D4": 9.36, "B2GP-PLYP-D3(BJ)": 9.27, "CCSD(T)": 9.35}, {"member": "e⁻ + SnMe(OMe) → Sn(OMe)⁺ + CH3 + 2 e⁻", "ωB97M-V": 8.9, "PBE0-D3(BJ)": 8.87, "r²SCAN-D4": 8.77, "B2GP-PLYP-D3(BJ)": 8.77, "CCSD(T)": 8.91}, {"member": "e⁻ + SnMe(OMe)2 → Sn(OMe)2⁺ (rearranged) + CH3 + 2 e⁻", "note": "Sn(OMe)2⁺ has 1 stretched or broken C–H bond (2.16 Å) and 1 new O–H contact at a bonding distance (0.98 Å). So this value isn't comparable with an intact ion's.", "ωB97M-V": 9.13, "PBE0-D3(BJ)": 9.07, "r²SCAN-D4": 9.01, "B2GP-PLYP-D3(BJ)": 9.0, "CCSD(T)": 9.18}, {"member": "e⁻ + SnMe(OMe)3 → Sn(OMe)3⁺ + CH3 + 2 e⁻", "ωB97M-V": 10.52, "PBE0-D3(BJ)": 10.38, "r²SCAN-D4": 10.18, "B2GP-PLYP-D3(BJ)": 10.34}], "agreement": {"margin": 0.05, "all methods": {"on_each_member's_sign": {"agree": 4, "disagree": 0}, "on_each_pair's_order": {"agree": 6, "disagree": 0}}, "PBE0-D3(BJ) against ωB97M-V": {"on_each_member's_sign": {"agree": 4, "disagree": 0}, "on_each_pair's_order": {"agree": 6, "disagree": 0}, "mean_difference": -0.0375, "mean_absolute_difference_as_percent_of_the_mean_size": 0.8, "mean_absolute_difference_in_changes_between_members_as_percent_of_their_mean_size": 13.7}, "r²SCAN-D4 against ωB97M-V": {"on_each_member's_sign": {"agree": 4, "disagree": 0}, "on_each_pair's_order": {"agree": 6, "disagree": 0}, "mean_difference": -0.133, "mean_absolute_difference_as_percent_of_the_mean_size": 1.7, "mean_absolute_difference_in_changes_between_members_as_percent_of_their_mean_size": 24.1}, "B2GP-PLYP-D3(BJ) against ωB97M-V": {"on_each_member's_sign": {"agree": 4, "disagree": 0}, "on_each_pair's_order": {"agree": 6, "disagree": 0}, "mean_difference": -0.118, "mean_absolute_difference_as_percent_of_the_mean_size": 1.2, "mean_absolute_difference_in_changes_between_members_as_percent_of_their_mean_size": 8.9}, "CCSD(T) against ωB97M-V": {"on_each_member's_sign": {"agree": 3, "disagree": 0}, "on_each_pair's_order": {"agree": 3, "disagree": 0}, "mean_difference": 0.0367, "mean_absolute_difference_as_percent_of_the_mean_size": 0.4, "mean_absolute_difference_in_changes_between_members_as_percent_of_their_mean_size": 10.0}}}, {"quantity": "the threshold at 0 K of dissociative attachment, with the electron on what remains, in eV", "methods_and_checks": ["A threshold is the least energy that an electron has to bring for the parts at rest, with no barrier or resonance calculated, and a negative one means that the step gives out energy. Single points in PySCF, in a triple-zeta basis with diffuse functions (quadruple zeta for CCSD(T)), on ωB97X-D3(BJ) structures, with a shared spin–orbit shift and, unless the value is vertical, zero-point energy. A member may never have been made. Each ion has the lowest form that any start reached. Other isomers weren't searched for, and may lie lower. Thresholds of attachment aren't checked against measurements."], "members": [{"member": "e⁻ + SnMe → Sn⁻ + CH3", "ωB97M-V": 1.15, "PBE0-D3(BJ)": 0.98, "r²SCAN-D4": 0.75, "B2GP-PLYP-D3(BJ)": 1.09, "CCSD(T)": 0.98}, {"member": "e⁻ + SnMe(OMe) → Sn(OMe)⁻ + CH3", "ωB97M-V": 1.6, "PBE0-D3(BJ)": 1.42, "r²SCAN-D4": 1.23, "B2GP-PLYP-D3(BJ)": 1.56, "CCSD(T)": 1.53}, {"member": "e⁻ + SnMe(OMe)2 → Sn(OMe)2⁻ + CH3", "ωB97M-V": 0.1, "PBE0-D3(BJ)": 0.09, "r²SCAN-D4": -0.02, "B2GP-PLYP-D3(BJ)": 0.04, "CCSD(T)": 0.06}, {"member": "e⁻ + SnMe(OMe)3 → Sn(OMe)3⁻ + CH3", "ωB97M-V": -0.23, "PBE0-D3(BJ)": -0.22, "r²SCAN-D4": -0.43, "B2GP-PLYP-D3(BJ)": -0.27}], "agreement": {"margin": 0.05, "all methods": {"on_each_member's_sign": {"agree": 3, "disagree": 0, "too_close_to_tell": 1}, "on_each_pair's_order": {"agree": 6, "disagree": 0}}, "PBE0-D3(BJ) against ωB97M-V": {"on_each_member's_sign": {"agree": 4, "disagree": 0}, "on_each_pair's_order": {"agree": 6, "disagree": 0}, "mean_difference": -0.0875, "mean_absolute_difference_as_percent_of_the_mean_size": 12.0, "mean_absolute_difference_in_changes_between_members_as_percent_of_their_mean_size": 11.2}, "r²SCAN-D4 against ωB97M-V": {"on_each_member's_sign": {"agree": 3, "disagree": 0, "too_close_to_tell": 1}, "on_each_pair's_order": {"agree": 6, "disagree": 0}, "mean_difference": -0.273, "mean_absolute_difference_as_percent_of_the_mean_size": 35.4, "mean_absolute_difference_in_changes_between_members_as_percent_of_their_mean_size": 15.4}, "B2GP-PLYP-D3(BJ) against ωB97M-V": {"on_each_member's_sign": {"agree": 3, "disagree": 0, "too_close_to_tell": 1}, "on_each_pair's_order": {"agree": 6, "disagree": 0}, "mean_difference": -0.05, "mean_absolute_difference_as_percent_of_the_mean_size": 6.5, "mean_absolute_difference_in_changes_between_members_as_percent_of_their_mean_size": 1.2}, "CCSD(T) against ωB97M-V": {"on_each_member's_sign": {"agree": 3, "disagree": 0}, "on_each_pair's_order": {"agree": 3, "disagree": 0}, "mean_difference": -0.0933, "mean_absolute_difference_as_percent_of_the_mean_size": 9.8, "mean_absolute_difference_in_changes_between_members_as_percent_of_their_mean_size": 8.7}}}]}